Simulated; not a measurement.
{"film": "hydrogenated amorphous carbon (a-C:H) with 36% H", "guest": "Re", "method": "Plane-wave PAW DFT in our DFT code, at Γ, in fixed periodic cells with one added atom of the guest. Many starts were proposed by a learned potential, and r²SCAN found every structure here, with a cutoff of 330 eV, coarse grids and a held total spin. Energies are single points at those structures, with a free spin and the program's search for lower electronic states, in r²SCAN, r²SCAN+rVV10 and PBEsol at 570 eV, and in HSE06 and DD-PBE0 at 510 eV. (The cutoffs are smooth, and the program's warnings quote their upper ends, 10% higher.) Another method may prefer another site, spin or path than r²SCAN's. DD-PBE0 is PBE0 with 1/ε∞ of exact exchange, here 0.27. A full shell with a wide gap was tested for a magnetic state only in r²SCAN. There is no spin–orbit coupling, and no thermal or zero-point term. A cell's highest filled and lowest empty Kohn–Sham levels are given where they lie at the guest, shifted for its images, which can put them outside the gap.", "cells": "The film is modelled by 5 periodic cells, with no surface, which were chosen from 12 for a low energy and a wide gap. Each was built from chosen groups, with no dangling bond, by Wooten, Winer and Weaire's bond switching on our own rough springs, at a chosen 1.75 g/cm³, so its chemistry is assumed, and a deposited film has more defects. The learned potential PET-MAD-S 1.6 then relaxed each, with or without a brief anneal, and kept whichever of 20 or more local disturbances lowered it, and r²SCAN+rVV10 relaxed it to zero stress. This record uses 2 of them.", "check_against_measurements": "We found no measured energy of solution or charge level to check these against. Ten ions' bonds in silica, two silicate glasses and As₂Se₃ were a mean of 3.7% from those in X-ray absorption, and mostly too long, which missed our mark of 3%. The measured ions have compensating charges nearby, which these lack, and six are in a glass of another composition.", "known_errors": "Cells scatter by a median 0.14 eV, and in 10 trials another seed's first search moved the stablest energy by a mean of 0.15 eV (each about 6% of a typical one), and at worst by 0.65 eV. In cells four times as large, 9 energies at charge +1 moved by a mean of 0.02 eV (about 1%), 16 at +2 by 0.10 eV (2%), and 10 at higher charges by 0.25 eV (5%), and at worst by 0.53 eV. About a tenth of charged sites have a potential that is centred away from the guest, and can be further off. VASP's r²SCAN, at the same structures, differed from 21 energies of solution by a mean of 0.04 eV (1.5%). A search twice as hard found a site over 0.1 eV lower for 16 of 81 charges, and ended that much higher for 3. Real films have rarer and deeper sites, and other defects, than a few small cells do, and their density may differ.", "film_alone": {"atoms_in_a_cell": {"C": 96, "H": 54}, "density_g_per_cm3": 1.75, "r²SCAN_permittivity_at_Γ_as_a_median_of_three_cells": {"static": 3.82, "optical": 3.73}, "gap_at_Γ_eV": {"r²SCAN": 2.42, "r²SCAN+rVV10": 2.41, "PBEsol": 2.22, "HSE06": 3.15, "DD-PBE0": 4.03}}, "definitions": "An energy of solution is that of moving one atom from its own crystal (hcp Re, relaxed in each semilocal method on a dense mesh), or from the vacuum, to the lowest site found in a cell. Any electrons go to or from the middle of that method's gap. A real contact sets another Fermi level, and each eV higher adds the charge × 1 eV, so a negative energy needn't mean that the metal dissolves. A charge is the whole cell's, and needn't be the guest's oxidation state. Its images are corrected by Kumagai and Oba's scheme. Charges from 0 to +2 were tried. A learned potential relaxed over 100 starts in a cell, in its voids and its bonds, and at each charge r²SCAN relaxed the lowest few and some others. In cell 1 r²SCAN also started from low sites found there for Ba. The guest replaces no atom, so a slow reaction with the film could end lower. A charge has values only if r²SCAN leaves no loose electron, hole or spin in the film in at least half of the cells, though the film's own bonds may take up or give a pair of electrons. A level under 0 or over the gap lies in a band. Two of the film's atoms count as bonded up to 0.33 Å over their covalent radii's sum, unless both are Si, Ge, B or P and they share two or more N, O or C neighbours. A bond is listed as broken or made only if their distance also changes by over 0.5 Å, and a metal's contacts with metals, Si or Ge aren't listed.", "stablest_charge_at_mid-gap": {"r²SCAN": "0", "r²SCAN+rVV10": "0", "PBEsol": "0", "HSE06": "0", "DD-PBE0": "0"}, "its_mean_energy_of_solution_eV": {"from_its_crystal": {"r²SCAN": 2.62, "r²SCAN+rVV10": 2.6, "PBEsol": 2.74}, "from_the_free_atom": {"r²SCAN": -4.88, "r²SCAN+rVV10": -5.36, "PBEsol": -6.05, "HSE06": -4.08, "DD-PBE0": -4.0}}, "references'_moments_μB": {"the_free_atom": 5.0}, "mean_charge_levels_over_the_valence_edge_eV": {"r²SCAN": {"+1/0": -0.13}, "r²SCAN+rVV10": {"+1/0": -0.12}, "PBEsol": {"+1/0": 0.03}, "HSE06": {"+1/0": 0.33}, "DD-PBE0": {"+1/0": 0.77}}, "methods_agree_on": {"the_stablest_charge": true, "the_sign_from_its_crystal": true, "the_sign_from_the_free_atom": true}, "by_charge": {"0": {"mean_from_its_crystal_eV": {"r²SCAN": 2.62, "r²SCAN+rVV10": 2.6, "PBEsol": 2.74}, "mean_from_the_free_atom_eV": {"r²SCAN": -4.88, "r²SCAN+rVV10": -5.36, "PBEsol": -6.05, "HSE06": -4.08, "DD-PBE0": -4.0}, "r²SCAN_lowest_sites": {"cell 1": {"from_its_crystal_eV": 3.04, "the_same_in_VASP_6.6.1_eV": 3.04, "film's_bonds_changed": {"broken": {"C–H": 2}}, "neighbours_Å": "H 1.66, H 1.68, C 1.92, C 2.14, C 2.21, C 2.78", "guest's_Bader_charge_e": 1.25, "cell's_moment_μB": 1.0, "guest's_Hirshfeld_moment_μB": 0.89, "lowest_empty_level": {"over_the_film's_valence_edge_eV": 1.4, "share_on_the_guest": 0.52}, "atoms_within_3.6_Å_of_the_guest_xyz": "H 0.70 -1.50 -0.06; H 1.54 0.09 -0.67; C -1.10 0.24 -1.55; C -1.43 0.56 1.49; C -1.47 -0.88 1.41; C -1.60 1.44 -0.92; C -1.73 1.54 0.49; H -0.46 -1.96 -1.77; C 1.21 0.90 2.34; H 1.60 1.69 1.71; H 0.68 -2.18 1.97; H -2.93 -1.30 -0.18; C 1.89 -0.23 2.65; H -1.68 2.38 -1.48; C -2.83 -1.39 0.90; C -1.44 -0.46 -2.93; H 1.32 0.75 -2.95; C -1.37 1.16 2.87; C -0.57 -1.77 -2.83; C -1.19 -1.64 2.76; H 0.44 -1.52 -3.14; H 1.97 -0.93 -2.77; H 1.22 -3.32 0.39; C 0.12 1.14 3.39"}, "cell 2": {"from_its_crystal_eV": 2.21, "film's_bonds_changed": {"broken": {"C–C": 2, "C–H": 1}, "made": {"C–H": 1}}, "neighbours_Å": "C 2.08, C 2.13, C 2.13, C 2.18, C 2.22, C 2.23, C 2.29, C 2.30, C 2.33", "guest's_Bader_charge_e": 1.19, "cell's_moment_μB": 1.0, "guest's_Hirshfeld_moment_μB": 0.01, "atoms_within_3.6_Å_of_the_guest_xyz": "C -0.27 2.05 -0.23; C -1.90 -0.79 -0.53; C 0.09 1.49 -1.52; C -0.99 -1.18 -1.54; C 0.93 1.93 0.58; C -1.42 1.63 0.51; C 1.47 1.08 -1.39; C 1.33 0.07 1.88; C 0.37 -0.96 2.09; C -0.92 -0.51 2.32; H -2.05 -1.57 0.20; C -0.12 -2.29 -1.25; H 1.20 -2.35 0.82; H -1.03 -0.78 -2.55; C 1.07 1.64 2.08; H -0.52 1.46 -2.41; C 2.12 2.01 -0.37; H -0.96 0.47 2.74; C 0.62 -2.43 1.74; H 2.01 0.66 -2.22; H 1.25 -0.82 -2.82; C -3.15 0.05 -0.65; C -2.88 1.46 0.03; H 3.06 -0.85 -0.78; C -1.40 2.35 1.84; C -2.10 -1.29 2.41; C -0.72 -3.12 1.29; C 2.80 -0.15 2.06; C -0.19 2.13 2.75; C -0.66 -3.43 -0.27"}}}, "+1": {"mean_from_its_crystal_eV": {"r²SCAN": 3.96, "r²SCAN+rVV10": 3.92, "PBEsol": 3.82}, "mean_from_the_free_atom_eV": {"r²SCAN": -3.54, "r²SCAN+rVV10": -4.04, "PBEsol": -4.96, "HSE06": -2.83, "DD-PBE0": -2.76}, "r²SCAN_lowest_sites": {"cell 1": {"from_its_crystal_eV": 4.64, "the_same_in_VASP_6.6.1_eV": 4.66, "charge_correction_in_that_eV": 0.45, "film's_bonds_changed": "none", "neighbours_Å": "C 2.02, C 2.04, C 2.12, C 2.14, C 2.14", "guest's_Bader_charge_e": 1.13, "cell's_moment_μB": 0, "lowest_empty_level": {"over_the_film's_valence_edge_eV": 0.67, "share_on_the_guest": 0.38}, "atoms_within_3.6_Å_of_the_guest_xyz": "C -0.54 -1.14 -1.58; C 1.36 0.08 1.51; C 1.50 -1.24 0.83; C 0.96 1.91 -0.13; C 1.85 0.96 0.48; C 0.19 0.49 2.22; H -1.44 -0.51 -1.79; C 0.67 -0.88 -2.24; C -0.40 1.72 1.95; C -0.03 2.60 0.75; C -0.77 -2.55 -1.17; C -1.04 -2.70 0.34; H -2.89 -0.80 -0.05; H -0.23 -0.14 2.99; H 0.28 1.03 -2.84; C 2.81 -1.20 0.05; C -1.28 2.80 -0.13; C 3.10 0.37 -0.08; H -1.08 2.69 -1.19; C 1.19 -2.51 1.55; C 1.38 2.70 -1.38; H 0.85 2.34 -2.26; C -2.12 -2.37 1.11; C 1.55 -2.15 -2.10; C 0.62 0.16 -3.38; C 0.58 -3.24 -1.46"}, "cell 2": {"from_its_crystal_eV": 3.27, "charge_correction_in_that_eV": 0.43, "film's_bonds_changed": {"broken": {"C–C": 2, "C–H": 1}, "made": {"C–H": 1}}, "neighbours_Å": "C 2.08, C 2.14, C 2.15, C 2.20, C 2.22, C 2.23, C 2.25, C 2.31, C 2.32", "guest's_Bader_charge_e": 1.23, "cell's_moment_μB": 0.0, "guest's_Hirshfeld_moment_μB": 0.36, "atoms_within_3.6_Å_of_the_guest_xyz": "C -0.30 2.04 -0.28; C -1.90 -0.80 -0.57; C 0.07 1.47 -1.57; C 0.91 1.94 0.52; C -1.00 -1.19 -1.58; C -1.45 1.63 0.45; C 1.29 0.09 1.84; C 0.32 -0.95 2.08; C 1.44 1.08 -1.45; C -0.97 -0.53 2.34; H -2.06 -1.58 0.16; H 1.17 -2.29 0.73; C -0.24 -2.38 -1.40; C 1.04 1.66 2.03; H -1.01 -0.74 -2.57; H -0.58 1.39 -2.43; C 2.09 2.01 -0.43; H -1.03 0.47 2.73; C 0.57 -2.40 1.66; H 1.98 0.64 -2.27; H 1.21 -0.85 -2.87; C -3.16 0.03 -0.70; C -2.91 1.45 -0.03; H 3.04 -0.85 -0.84; C -1.44 2.34 1.78; C 2.76 -0.14 2.00; C -0.76 -3.10 1.21; C -0.23 2.15 2.69; C -2.15 -1.30 2.37; C -0.70 -3.46 -0.35"}}}}, "charges_with_no_value": {"+2": "In r²SCAN a hole lies in the film, or in a new bond between its anions, in most or all of the cells."}, "doubts": ["Some of these results are doubtful; see the notes after them."], "notes_on_the_results": {"doubts": ["No lower charge than the stablest was tried.", "At charge +1 in cell 2, the state in r²SCAN, r²SCAN+rVV10, PBEsol, HSE06 and DD-PBE0 has a moment of about 0 μB, but the structure was found with 2.", "At charge +1 in cell 2, the charge may only just stay at the guest, as it didn't in the search's first look, which can have been at another site."]}, "run_times": ["relaxations with a learned potential, and not DFT, 12 runs (151 atoms): 9 to 38 s each on one shared H100.", "relaxations at each charge, in r²SCAN at the searches' cutoff, in our DFT code, 2 runs (151 atoms): 88 to 148 s each on one H100.", "relaxations at each charge, in r²SCAN at the searches' cutoff, in our DFT code, 3 runs (151 atoms): 145 to 294 s each on 4 vCPUs (AMD EPYC 9755).", "single points in r²SCAN, then r²SCAN+rVV10, then PBEsol, with the search for lower states, in our DFT code, 6 runs (150 to 151 atoms): 64 to 654 s each on 8 vCPUs (AMD EPYC, AMD EPYC 9755).", "single points in HSE06, then DD-PBE0, with the search for lower states, in our DFT code, 2 runs (150 atoms): 14 s each on one H200.", "relaxations of the film with the guest taken out, in r²SCAN at the searches' cutoff, in our DFT code, 2 runs (150 atoms): 184 to 344 s each on 4 vCPUs (AMD EPYC 9755).", "single points in r²SCAN, with the search for lower states, in our DFT code, 2 runs (150 atoms): 269 to 287 s each on 8 vCPUs (AMD EPYC 9755).", "single points in HSE06, then DD-PBE0, with the search for lower states, in our DFT code, 4 runs (151 atoms): 42 to 64 s each on one H100.", "the free atom in r²SCAN, in our DFT code (1 atoms): 25 s on 8 vCPUs (AMD EPYC).", "the free atom in r²SCAN+rVV10, in our DFT code (1 atoms): 38 s on 8 vCPUs (AMD EPYC).", "the free atom in PBEsol, in our DFT code (1 atoms): 18 s on 8 vCPUs (AMD EPYC).", "the free atom in HSE06, in our DFT code (1 atoms): 29 s on 8 vCPUs (AMD EPYC).", "the free atom in DD-PBE0, in our DFT code (1 atoms): 44 s on 8 vCPUs (AMD EPYC 9755).", "the guest's own crystal, relaxed in r²SCAN, in our DFT code (2 atoms): 18 s on 8 vCPUs (AMD EPYC).", "the guest's own crystal, relaxed in r²SCAN+rVV10, in our DFT code (2 atoms): 19 s on 8 vCPUs (AMD EPYC).", "the guest's own crystal, relaxed in PBEsol, in our DFT code (2 atoms): 13 s on 8 vCPUs (AMD EPYC)."]}